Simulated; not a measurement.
{"material": "amorphous Ta₀.₆Ge₀.₄O₂.₃ on GaN", "family": "amorphous insulators on GaN and silicon carbide", "design": {"channel": "GaN", "host": "Ta", "guest": "Ge", "share": 0.4, "nitrogen": 0}, "what": "one cell of amorphous Ta₀.₆Ge₀.₄O₂.₃", "formula": "Ta18Ge12O69", "method": "Quenched from the melt with the learned potential PET-MAD, which also gave the vibrations, and relaxed with its cell in r²SCAN (our DFT code). The gap with vibrations is from one snapshot, so its difference from the gap at rest is noisy. A gap is at Γ. It passes over one filled level for every 20 anions, and up to as many empty ones that are spread over fewer than ten atoms. The optical permittivity is from r²SCAN in VASP.", "check_against_measurements": {"summary": "Barriers for holes were compared with 18 photoemission values from three groups, mostly of simple oxides on GaN. A change of insulator within one group's values was 0.63 eV off, against 1.03 eV for predicting no change, but among the metal oxides alone it was hardly better than predicting no change. Barriers for electrons failed the same check (1.6 eV off, no better than no change), and oxynitrides, the interface's own dipole and the other properties are unchecked.", "properties": {"barrier for holes": {"bar": "missed, with an error in a change of 0.63 eV, where 0.5 was allowed and predicting no change gives 1.03", "least_change_taken_as_resolved": "0.65 eV"}}, "failed": {"barrier for electrons": "an error in a change of 1.63 eV, against a bar of 0.50 and 1.60 for predicting no change"}}, "known_limit": "Against 12 measured cases on GaN and SiC, ten of this method's conduction edges were within about 0.8 eV, as often high as low. MgO's was about 3 eV too low, and that of an oxide of Al and Ti 1.5 eV too high. So a change in the barrier for electrons between insulators was no better than predicting none.", "caveats": ["By our own rule, a cell is partly crystallised if its cations' strongest Bragg peak is over half a perfect crystal's. Glassy ones have 0.15 to 0.4 of it, and some lie between.", "The hybrid's gaps of these glasses can miss those of real films by about 2 eV either way. Silica's is 9.9 eV against a measured 8.9 (Afanas'ev and Stesmans, 2000), and MgO's barriers on GaN are 2.3 eV for holes and 0.1 for electrons, against a measured 1.2 and 2.8 (Supardan and colleagues, 2019)."], "quench_ps": 14.1, "partly_crystallised": false, "density_g_cm3": 5.591, "optical_permittivity_zz": 3.288, "gap_ev": {"r2scan": 4.281, "hse06": 5.428, "dielectric_dependent_pbe0": 6.722, "dielectric_dependent_pbe0_with_vibrations": 6.181}, "cations": {"Ge": {"anions_around": 4.167, "median_bond_angstrom": 1.754}, "Ta": {"anions_around": 5.611, "median_bond_angstrom": 1.945}}, "largest_force_left_ev_angstrom": 0.042, "structure_from_learned_potential": {"lattice_angstrom": [[11.691, 0.0, 0.0], [0.0, 11.691, 0.0], [0.0, 0.0, 11.691]], "sites_fractional": [["O", 0.2172, 0.4196, 0.2689], ["Ta", 0.1822, 0.7171, 0.1361], ["O", 0.3431, 0.836, 0.5757], ["O", 0.9111, 0.1967, 0.5645], ["Ta", 0.8212, 0.1826, 0.1593], ["O", 0.2589, 0.8414, 0.2072], ["O", 0.8874, 0.8151, 0.274], ["Ta", 0.4804, 0.7703, 0.6493], ["O", 0.943, 0.0291, 0.7796], ["O", 0.0363, 0.7794, 0.103], ["Ge", 0.0814, 0.1298, 0.0493], ["O", 0.7985, 0.0271, 0.2419], ["O", 0.2092, 0.7208, 0.9715], ["O", 0.2199, 0.6147, 0.7514], ["O", 0.3784, 0.5399, 0.612], ["Ge", 0.9117, 0.9543, 0.3151], ["Ge", 0.3942, 0.3106, 0.9674], ["Ta", 0.8964, 0.4605, 0.0289], ["O", 0.5149, 0.6994, 0.5067], ["Ta", 0.6452, 0.0411, 0.7092], ["O", 0.2969, 0.5955, 0.1469], ["O", 0.714, 0.2058, 0.0507], ["O", 0.1662, 0.0171, 0.0961], ["Ge", 0.4773, 0.5554, 0.4953], ["O", 0.0502, 0.9994, 0.2919], ["O", 0.8642, 0.9973, 0.4514], ["O", 0.2546, 0.1048, 0.7056], ["O", 0.6694, 0.1023, 0.5528], ["O", 0.1247, 0.2366, 0.141], ["O", 0.5719, 0.1295, 0.3164], ["O", 0.5691, 0.8972, 0.665], ["O", 0.9101, 0.5571, 0.8917], ["Ge", 0.6436, 0.5269, 0.684], ["O", 0.9355, 0.1059, 0.0736], ["O", 0.7052, 0.1874, 0.7812], ["O", 0.4946, 0.1061, 0.7214], ["O", 0.7614, 0.7659, 0.7953], ["O", 0.9013, 0.6076, 0.1068], ["O", 0.526, 0.5275, 0.1748], ["O", 0.1089, 0.1471, 0.9034], ["Ta", 0.8678, 0.7619, 0.1208], ["Ge", 0.6707, 0.5637, 0.1715], ["Ge", 0.0615, 0.6505, 0.4068], ["O", 0.1497, 0.5671, 0.4958], ["O", 0.1189, 0.6546, 0.2717], ["O", 0.3898, 0.1547, 0.504], ["Ta", 0.4257, 0.1777, 0.3488], ["O", 0.0699, 0.9982, 0.5733], ["Ta", 0.2084, 0.9873, 0.2527], ["Ta", 0.3758, 0.4743, 0.2196], ["O", 0.3667, 0.3558, 0.1038], ["O", 0.5913, 0.4736, 0.5507], ["O", 0.2432, 0.9748, 0.4141], ["O", 0.8505, 0.4062, 0.4783], ["O", 0.7237, 0.5328, 0.3112], ["O", 0.9767, 0.4826, 0.296], ["O", 0.9943, 0.6317, 0.6579], ["Ta", 0.6951, 0.0506, 0.4013], ["Ge", 0.8557, 0.5169, 0.3769], ["O", 0.7933, 0.9557, 0.6605], ["O", 0.3416, 0.176, 0.9256], ["O", 0.7827, 0.5731, 0.6724], ["Ge", 0.2393, 0.0906, 0.8565], ["O", 0.9146, 0.643, 0.4346], ["O", 0.648, 0.4206, 0.79], ["O", 0.6944, 0.981, 0.8522], ["O", 0.1582, 0.422, 0.6794], ["Ge", 0.899, 0.2722, 0.4325], ["O", 0.7317, 0.4707, 0.0699], ["O", 0.8952, 0.3241, 0.1537], ["O", 0.0514, 0.4437, 0.0745], ["O", 0.3234, 0.1057, 0.2482], ["O", 0.2494, 0.9433, 0.878], ["O", 0.1545, 0.8273, 0.6951], ["Ta", 0.6904, 0.2988, 0.8903], ["O", 0.3733, 0.3134, 0.6769], ["Ta", 0.8826, 0.6571, 0.7733], ["O", 0.5574, 0.6428, 0.724], ["Ta", 0.191, 0.8854, 0.5428], ["O", 0.6369, 0.9152, 0.3985], ["O", 0.842, 0.8712, 0.0032], ["O", 0.0257, 0.2682, 0.3542], ["O", 0.7948, 0.2142, 0.337], ["O", 0.5387, 0.2955, 0.9468], ["Ta", 0.9269, 0.0458, 0.6188], ["Ta", 0.8415, 0.9022, 0.8411], ["Ta", 0.2371, 0.7881, 0.8277], ["Ge", 0.123, 0.5676, 0.6426], ["O", 0.1019, 0.7886, 0.4571], ["Ge", 0.3804, 0.1666, 0.6526], ["O", 0.9677, 0.7936, 0.8214], ["O", 0.3884, 0.7709, 0.791], ["O", 0.3425, 0.4249, 0.8808], ["O", 0.4286, 0.3263, 0.3178], ["O", 0.844, 0.3455, 0.9206], ["Ta", 0.0754, 0.3689, 0.2253], ["O", 0.4039, 0.5378, 0.3708], ["Ta", 0.3097, 0.4513, 0.7263], ["O", 0.7101, 0.7059, 0.1409]]}, "structure_after_r2scan": {"lattice_angstrom": [[12.173, -0.374, -0.142], [-0.374, 11.552, 0.124], [-0.142, 0.124, 11.064]], "sites_fractional": [["O", 0.2303, 0.4076, 0.2754], ["Ta", 0.1655, 0.6759, 0.1394], ["O", 0.3204, 0.8324, 0.6321], ["O", 0.9215, 0.1913, 0.5657], ["Ta", 0.8423, 0.1863, 0.15], ["O", 0.2351, 0.8267, 0.1897], ["O", 0.8588, 0.809, 0.2623], ["Ta", 0.4723, 0.7877, 0.6733], ["O", 0.9338, 0.0404, 0.7917], ["O", 0.0223, 0.7344, 0.1198], ["Ge", 0.089, 0.1435, 0.0289], ["O", 0.8054, 0.0268, 0.2254], ["O", 0.1918, 0.7151, 0.9689], ["O", 0.2291, 0.6155, 0.7493], ["O", 0.3653, 0.5392, 0.5913], ["Ge", 0.9041, 0.945, 0.3097], ["Ge", 0.4176, 0.3094, 0.9526], ["Ta", 0.9069, 0.4814, 0.0363], ["O", 0.483, 0.7306, 0.5116], ["Ta", 0.6437, 0.0745, 0.7072], ["O", 0.2945, 0.5807, 0.133], ["O", 0.735, 0.2139, 0.0422], ["O", 0.1557, 0.0328, 0.0995], ["Ge", 0.4694, 0.5823, 0.4884], ["O", 0.0436, 0.9686, 0.2928], ["O", 0.8561, 0.9901, 0.449], ["O", 0.2722, 0.0713, 0.6916], ["O", 0.6681, 0.1141, 0.5378], ["O", 0.1219, 0.2714, 0.1027], ["O", 0.5785, 0.1265, 0.2923], ["O", 0.5502, 0.9286, 0.6821], ["O", 0.8865, 0.6309, 0.9522], ["Ge", 0.6428, 0.556, 0.6759], ["O", 0.9472, 0.123, 0.0529], ["O", 0.7111, 0.2155, 0.7821], ["O", 0.5071, 0.1493, 0.7112], ["O", 0.7483, 0.767, 0.8385], ["O", 0.8758, 0.5724, 0.1797], ["O", 0.5267, 0.508, 0.1417], ["O", 0.1338, 0.138, 0.8803], ["Ta", 0.8634, 0.7425, 0.1092], ["Ge", 0.6683, 0.5403, 0.1538], ["Ge", 0.0576, 0.6154, 0.424], ["O", 0.1037, 0.5225, 0.5399], ["O", 0.1504, 0.6435, 0.3073], ["O", 0.4046, 0.1298, 0.4875], ["Ta", 0.4365, 0.1661, 0.3273], ["O", 0.0581, 0.9856, 0.5757], ["Ta", 0.1988, 0.9651, 0.2513], ["Ta", 0.3814, 0.4669, 0.2045], ["O", 0.359, 0.3449, 0.0838], ["O", 0.5824, 0.5053, 0.5405], ["O", 0.2303, 0.95, 0.4225], ["O", 0.8513, 0.4024, 0.4611], ["O", 0.7125, 0.5065, 0.3039], ["O", 0.0062, 0.4792, 0.327], ["O", 0.9887, 0.5858, 0.7556], ["Ta", 0.6953, 0.0511, 0.3845], ["Ge", 0.8563, 0.517, 0.3453], ["O", 0.7729, 0.9751, 0.6657], ["O", 0.3622, 0.1776, 0.8976], ["O", 0.777, 0.6137, 0.652], ["Ge", 0.258, 0.0753, 0.853], ["O", 0.9148, 0.639, 0.4242], ["O", 0.6627, 0.4499, 0.7878], ["O", 0.6905, 0.0036, 0.8658], ["O", 0.1555, 0.4063, 0.738], ["Ge", 0.909, 0.2738, 0.4292], ["O", 0.7338, 0.4532, 0.0471], ["O", 0.9144, 0.3407, 0.1508], ["O", 0.0648, 0.5025, 0.0916], ["O", 0.327, 0.0777, 0.2442], ["O", 0.2843, 0.9363, 0.8989], ["O", 0.1377, 0.8369, 0.7376], ["Ta", 0.7041, 0.3313, 0.8983], ["O", 0.34, 0.3027, 0.6411], ["Ta", 0.8661, 0.6821, 0.7748], ["O", 0.5634, 0.6633, 0.725], ["Ta", 0.1749, 0.8769, 0.5696], ["O", 0.6368, 0.9119, 0.3893], ["O", 0.8672, 0.8777, 0.0061], ["O", 0.0283, 0.2566, 0.3444], ["O", 0.807, 0.2109, 0.3273], ["O", 0.5579, 0.3009, 0.9536], ["Ta", 0.9238, 0.0366, 0.6218], ["Ta", 0.8149, 0.9214, 0.8454], ["Ta", 0.2547, 0.7813, 0.8322], ["Ge", 0.1055, 0.5438, 0.6946], ["O", 0.1018, 0.7511, 0.5046], ["Ge", 0.3823, 0.1616, 0.6374], ["O", 0.9201, 0.8269, 0.7297], ["O", 0.4074, 0.7553, 0.8281], ["O", 0.3914, 0.4269, 0.8512], ["O", 0.4296, 0.32, 0.3058], ["O", 0.8652, 0.3824, 0.9068], ["Ta", 0.0881, 0.3758, 0.2277], ["O", 0.4222, 0.551, 0.3469], ["Ta", 0.307, 0.4413, 0.7117], ["O", 0.7106, 0.6834, 0.1083]]}, "run_times": ["r²SCAN and HSE06 on the channel's crystal in our DFT code (4 atoms): 11 s on 16 vCPUs (Intel Xeon).", "melt, quench and vibrations of the glass with PET-MAD, 6 runs (99 atoms): 1,919 to 2,270 s each on 4 vCPUs (AMD EPYC).", "r²SCAN relaxation of the glass in our DFT code, 6 runs (99 atoms): 188 to 647 s each on 16 vCPUs (AMD EPYC, Intel Xeon).", "levels of the glass in our DFT code, once with HSE06 and twice with dielectric-dependent PBE0, 6 runs (99 atoms): 262 to 554 s each on 16 vCPUs (AMD EPYC, Intel Xeon).", "melt and quench of the insulator on the channel with PET-MAD, 10 runs (286 atoms): 728 to 1,750 s each on 16 vCPUs (AMD EPYC, Intel Xeon).", "r²SCAN relaxation of the stack in our DFT code, 10 runs (376 atoms): 427 to 840 s each on 16 vCPUs (AMD EPYC, Intel Xeon)."]}